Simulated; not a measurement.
{"formula": "Y2Ni3ZnSn4", "space_group": "P-4m2", "property": "optical response and colour of a metal", "method": {"name": "r²SCAN", "program": "dft", "known_error": "In our tests on 21 metals, its reflectance near 633 nm missed the measured one by 4 percentage points in the median, but by 19 to 28 in copper, TiN and AuAl₂, and in an earlier test by 38 in VN."}, "notes": ["The spectrum is that of independent particles, without local fields or spin–orbit coupling. The free electrons' damping isn't calculated, but taken as 0.1 eV. The transitions between bands are smeared by 0.1 eV, and their lifetimes, which would smooth peaks and dips, are left out.", "A reflectance is a flat surface's at normal incidence, and the colour is that of its mirror reflection in daylight. They and ε are means over polarisations. The film is free-standing and has that mean ε, and the sunlight is AM1.5G. The sphere is far smaller than the wavelength, and a value for a range is a mean over photon energy.", "The lowest plasmon is taken as the first energy at which ε₁ rises through zero with an ε₂ under 2, or under 5 if that zero is sharp. The strongest peak of energy loss can lie far higher. Over 8 eV ε₁ often grazes zero, so the plasmon can be many eV wide, and another zero could have counted. Its energy hasn't been tested against measurement."], "structure": {"cell": {"a": 4.299, "c": 10.597}, "sites": [["Y", "2g", 0, 0.5, 0.2503], ["Ni", "1a", 0, 0, 0], ["Ni", "2g", 0, 0.5, 0.6279], ["Zn", "1b", 0.5, 0.5, 0], ["Sn", "1c", 0.5, 0.5, 0.5], ["Sn", "1d", 0, 0, 0.5], ["Sn", "2g", 0, 0.5, 0.8597]], "relaxed_in": "r²SCAN", "starting_structure": "a guess, made by putting other elements into a known structure and scaling its cell"}, "values": {"unscreened_plasma_energy_of_free_electrons_eV": 4.65, "least_unscreened_plasma_energy_over_polarisations_eV": 4.05, "polarisation_of_plasmon_and_onset": "across c", "lowest_plasmon_eV": 14.36, "interband_onset_eV": null, "reflectance_percent": {"450 nm": 45, "550 nm": 46, "633 nm": 48, "650 nm": 48}, "permittivity_at_633_nm": {"ε1": 2.6, "ε2": 17}, "interband_ε2": {"0.5 eV": 46, "0.75 eV": 29, "1 eV": 18, "1.25 eV": 14, "1.5 eV": 13, "2 eV": 16, "3 eV": 14, "5 eV": 9.9}, "colour_CIELAB": {"L*": 74, "a*": 1, "b*": 2, "C*": 2}, "sunlight_absorbed_by_an_opaque_piece_percent": 46, "daylight_through_a_10_nm_film_percent": 29, "width_of_hyperbolic_range_eV": 0.0, "absorption_of_a_small_sphere_in_water_um2_per_um3": {"400 to 700 nm": 15, "700 to 1350 nm": 8.1}, "mean_interband_ε2_from_800_to_2500_nm": 22}, "ground_state": {"method": "r²SCAN", "program": "dft", "energy_above_hull_meV_per_atom": 53, "magnetic_order": "none"}, "notes_on_the_results": {"notes": ["The free electrons' plasma energy is 4.65 eV (4.9 across c and 4.0 along c). The plasmon is given for light polarised across c, where the crystal conducts best. That polarisation's ε₁ first rises through zero at 1.38 eV, but with an ε₂ of 12 that is too damped to count as a plasmon. The lowest zero that is sharp, or has little loss, is the plasmon at 14.36 eV.", "Up to 8 eV, the mean ε₂ of the transitions between bands has a local peak of 17 at 1.9 eV. For light polarised across c, the ε₂ of the transitions between bands is already over 1 at 0.3 eV, the lowest energy that is looked at, so no onset is given. A clear window, in which it stays under 1 just above the plasmon, is looked for only where the plasmon lies under 5 eV.", "At 633 nm, depending on the polarisation, it reflects 51% across c and 44% along c, a contrast of 7 points.", "Between 0.5 and 5 eV, a small sphere of it in water absorbs with its most prominent peak at 1.39 eV, where its cross-section for each volume is 11 μm² per μm³ and ε is −5.6 + 12i for the polarisation that absorbs most. By 5 eV that cross-section has risen further, to 53. The sphere's plasmon needs ε₁ near −3.5 and a small ε₂.", "From 2.99 eV to 3.97 eV, ε₁ is negative for one polarisation and positive for another, and that is the widest of several such stretches. But to count as hyperbolic it has to be larger in size than ε₂ in both, and no such range is 0.05 eV wide. Within that stretch it comes nearest at 3.60 eV, where ε is 1.2 + 13i across c and −1.3 + 12i along c."]}, "run_times": {"this_property": ["r²SCAN single point with independent-particle optics (10 atoms, 294 k-points, 147-point k-mesh for the optics, 156 bands, k·p interpolation between the k-points): 1.9 min on 4 vCPUs (AMD EPYC)."]}}